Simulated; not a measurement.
{"formula": "BaTi2O5", "space_group": "C2", "property": "second-order optical susceptibility", "method": {"name": "r²SCAN perturbation theory to third order, for the electrons at low frequency with the ions held", "program": "The DFT code, with our own scripts for the figures over directions", "known_error": "In our tests on 17 crystals with gaps over 1.5 eV in r²SCAN, a main entry was typically 15% from the one measured with infrared light and at worst 3 times it, in NaNO₂, and small entries were far rougher."}, "notes": ["The response has local fields but no excitons, and keeps r²SCAN's own gap, which is about 2.6 eV on its k-mesh, though a mesh can miss the band edges.", "d is half of χ⁽²⁾, in Voigt's notation with x along a, y along b and z normal to both. Symmetry, and Kleinman's at low frequency, gives the entries that aren't listed, and all change sign in the inverted crystal.", "A powder's d is Kurtz and Perry's root mean square over orientations, which ignores phase matching. The largest d is a size, without its sign.", "The remaining notes are on the crystal's structure and ground state.", "The gap in r²SCAN is typically 20 to 30% too narrow, by our tests."], "values": {"powder_d_pm_per_V": 5.57, "largest_d_with_pump_and_harmonic_polarised_alike_pm_per_V": 9.87, "light_polarised_for_that_d": "along b", "d_pm_per_V": {"d22": 9.87, "d16": 2.89, "d23": 2.44, "d14": 0.17}, "refractive_indices_for_light_polarised": {"at θ = 5° from z and φ = 180° from x": 2.168, "at θ = 85° from z and φ = 0° from x": 2.231, "along b": 2.232}, "miller_ratio_pm_per_V": 0.095}, "structure": {"cell": {"a": 16.902, "b": 3.926, "c": 9.475, "beta": 102.98}, "sites": [["Ba", "2a", 0, 0, 0], ["Ba", "4c", 0.1317, 0.9979, 0.4836], ["Ti", "4c", 0.0387, 0.4714, 0.7095], ["Ti", "4c", 0.1665, 0.5054, 0.1955], ["Ti", "4c", 0.2064, 0.5098, 0.8729], ["O", "2b", 0, 0.51, 0.5], ["O", "4c", 0.035, 0.0162, 0.7093], ["O", "4c", 0.0577, 0.5111, 0.2111], ["O", "4c", 0.1084, 0.5051, 0.9263], ["O", "4c", 0.1525, 0.5059, 0.6858], ["O", "4c", 0.1753, 0.0065, 0.1627], ["O", "4c", 0.2109, 0.5032, 0.3776], ["O", "4c", 0.2352, 0.0073, 0.8991]], "relaxed_in": "r²SCAN", "starting_structure": "a measured one from the Crystallography Open Database"}, "ground_state": {"method": "r²SCAN", "program": "dft", "energy_above_hull_meV_per_atom": 5, "magnetic_order": "none"}, "notes_on_the_results": {"notes": ["Miller's ratio is the powder's d over the cube of the mean linear susceptibility. The run bounds its own numerical error at 0.20 pm/V in an entry of d."]}, "run_times": {"this_property": ["r²SCAN DFPT Raman tensors and χ⁽²⁾ with their ground state (24 atoms, 32 k-points, 256-point k-mesh for the field's response in a reduced basis): 7.3 min on one H100 GPU."]}}